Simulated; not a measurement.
{"formula": "Fe2VGa", "space_group": "P4/mmm", "property": "optical response and colour of a metal", "method": {"name": "r²SCAN", "program": "dft", "known_error": "In our tests on 21 metals, its reflectance near 633 nm missed the measured one by 4 percentage points in the median, but by 19 to 28 in copper, TiN and AuAl₂, and in an earlier test by 38 in VN."}, "notes": ["The spectrum is that of independent particles, without local fields or spin–orbit coupling. The free electrons' damping isn't calculated, but taken as 0.1 eV. The transitions between bands are smeared by 0.1 eV, and their lifetimes, which would smooth peaks and dips, are left out.", "A reflectance is a flat surface's at normal incidence, and the colour is that of its mirror reflection in daylight. They and ε are means over polarisations. The film is free-standing and has that mean ε, and the sunlight is AM1.5G. The sphere is far smaller than the wavelength, and a value for a range is a mean over photon energy.", "These are the figures of the magnetic order that is given, and can change much with that order. The plasma energy and colour can be far off if the moments are false. Its magnetic order, with its orbitals, has less symmetry than the structure, and so adds to any difference between polarisations. Domains, or warmth, would average that part out.", "The lowest plasmon is taken as the first energy at which ε₁ rises through zero with an ε₂ under 2, or under 5 if that zero is sharp. The strongest peak of energy loss can lie far higher. Over 8 eV ε₁ often grazes zero, so the plasmon can be many eV wide, and another zero could have counted. Its energy hasn't been tested against measurement.", "The remaining notes are on the crystal's structure and ground state.", "r²SCAN puts the magnetic metals Cr, Fe and Co too low in energy beside many of their compounds, so one that has been made can seem unstable, most of all where that element is among its competing phases.", "r²SCAN can give a metal moments that are too large, or that the real one lacks, and can choose the wrong order."], "caution": "The crystal's structure or ground state is in some doubt; see the notes after the results.", "values": {"unscreened_plasma_energy_of_free_electrons_eV": 1.99, "polarisation_of_plasmon_and_onset": "across c", "lowest_plasmon_eV": 17.4, "interband_onset_eV": null, "reflectance_percent": {"450 nm": 57, "550 nm": 56, "633 nm": 59, "650 nm": 59}, "permittivity_at_633_nm": {"ε1": 6.1, "ε2": 34}, "interband_ε2": {"0.5 eV": 56, "0.75 eV": 45, "1 eV": 34, "1.25 eV": 38, "1.5 eV": 37, "2 eV": 34, "3 eV": 21, "5 eV": 9.3}, "colour_CIELAB": {"L*": 80, "a*": 3, "b*": 0, "C*": 3}, "sunlight_absorbed_by_an_opaque_piece_percent": 41, "daylight_through_a_10_nm_film_percent": 15, "width_of_hyperbolic_range_eV": null, "absorption_of_a_small_sphere_in_water_um2_per_um3": {"400 to 700 nm": 9.8, "700 to 1350 nm": 3.0}, "mean_interband_ε2_from_800_to_2500_nm": 41}, "structure": {"cell": {"a": 2.927, "c": 5.628}, "sites": [["Fe", "2g", 0, 0, 0.2438], ["V", "1c", 0.5, 0.5, 0], ["Ga", "1d", 0.5, 0.5, 0.5]], "relaxed_in": "r²SCAN", "starting_structure": "a calculated one from the Open Quantum Materials Database"}, "ground_state": {"method": "r²SCAN", "program": "dft", "energy_above_hull_meV_per_atom": 88, "magnetic_order": "antiferromagnetic"}, "notes_on_the_results": {"notes": ["The free electrons' plasma energy is 1.99 eV (2.3 across c and 1.3 along c). The plasmon is given for light polarised across c, where the crystal conducts best. That polarisation's ε₁ first rises through zero at 0.20 eV, but with an ε₂ of 126 that is too damped to count as a plasmon. The lowest zero that is sharp, or has little loss, is the plasmon at 17.40 eV.", "Up to 8 eV, the mean ε₂ of the transitions between bands has a local peak of 9.0 at 6.9 eV. For light polarised across c, the ε₂ of the transitions between bands is already over 1 at 0.3 eV, the lowest energy that is looked at, so no onset is given. A clear window, in which it stays under 1 just above the plasmon, is looked for only where the plasmon lies under 5 eV.", "At 633 nm, depending on the polarisation, it reflects 57% across c and 64% along c, a contrast of 7 points.", "The absorption of a small sphere of it in water has no strong, clear peak between 0.5 and 5 eV, but rises to 58 μm² per μm³ by 5 eV. The sphere's plasmon needs ε₁ near −3.5 and a small ε₂.", "From 2.00 eV to 2.52 eV, ε₁ is negative for one polarisation and positive for another, and that is the widest of several such stretches. But to count as hyperbolic it has to be larger in size than ε₂ in both, and no such range is 0.05 eV wide. Within that stretch it comes nearest at 2.28 eV, where ε is 7.2 + 24i across c and −5.5 + 29i along c.", "The order of its spins splits polarisations that the structure makes alike, so its contrast between polarisations and any hyperbolic range may owe something to that order, and aren't given as values.", "The remaining notes are on the crystal's structure and ground state.", "Another structure of this formula, one from the Materials Project in space group Fm-3m, lies 70 meV per atom below the crystal.", "In its magnetic order, a distortion strains the crystal by up to 1.9%, which is averaged out in the structure that is given."]}, "run_times": {"this_property": ["r²SCAN single point with independent-particle optics (8 atoms, 864 k-points, 121 bands, k·p interpolation between the k-points, spin-polarised): 2.3 min on 16 vCPUs (Intel Xeon)."]}}